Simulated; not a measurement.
{"formula": "Ag2HfI8", "space_group": "C2/m", "property": "orbital make-up of the electronic states", "method": {"name": "r²SCAN+rVV10, with Löwdin's projections of the states", "program": "our DFT code", "known_error": "In our tests on 61 crystals, our DFT code and VASP agreed within 0.05 eV on a centre and 1 point on a share nine times in ten, but another choice of orbitals often changes a share by 10 to 60% of itself, and typically moves a centre by 0.1 eV, or by 0.3 for an early metal's d and 0.7 for a metal's p."}, "notes": ["Our DFT code projects the states on free atoms' orbitals, made orthogonal by Löwdin's method, and our own script averages over energy, so counts and shares are approximate.", "A shell's centre is the mean energy of the middle 80% of its filled states, over all its element's atoms, and its marks are the means around their 10% and 90% points. Its count includes its share of the bonds, so a formally empty shell has one too.", "Energies are from the valence-band top, and states are counted down to −12 eV, or −17 for Hf 5d and I 5p. A shell may have gaps between its marks, so its centre is a mean and needn't be a level. Weight in a distant band can pull a mark far out, and the centre too.", "The shares of the highest filled and the lowest empty state are means over any states that are degenerate with them. Those within 0.3 eV can differ, since a flatter band nearby can outweigh that state.", "The rest of the states lies in shells that aren't named, such as most elements' outer s, or in no orbital, as between the atoms. Most metals' empty p shells aren't projected on, so their neighbours' counts and shares take in part of that weight.", "These states are calculated without spin–orbit coupling, which would split Hf 5d and I 5p.", "The remaining notes are on the crystal's structure and ground state.", "The gap of a halide in r²SCAN+rVV10 is typically 25 to 35% too narrow, by our tests."], "caution": "The crystal's structure or ground state is in some doubt; see the notes after the results.", "values": {"filled_shells": {"Ag 4d": {"electrons_per_atom": 9.9, "centre_eV": -3.28, "lower_mark_eV": -4.1, "upper_mark_eV": -1.5}, "Hf 5d": {"electrons_per_atom": 2.6, "centre_eV": null, "lower_mark_eV": null, "upper_mark_eV": -1.5}, "I 5p": {"electrons_per_atom": 5.2, "centre_eV": -1.98, "lower_mark_eV": -4.1, "upper_mark_eV": -0.4}}, "shares_within_0.3_eV_of_the_valence_band_top_percent": {"I 5p": 88, "Ag 4d": 10, "Hf 5d": 1, "the rest": 1}, "shares_within_0.3_eV_of_the_conduction_band_bottom_percent": {"I 5p": 80, "Hf 5d": 8, "Ag 4d": 3, "the rest": 9}, "shares_of_the_highest_filled_state_percent": {"I 5p": 90, "Ag 4d": 9, "the rest": 1}, "shares_of_the_lowest_empty_state_percent": {"I 5p": 69, "Hf 5d": 16, "Ag 4d": 4, "the rest": 11}}, "structure": {"cell": {"a": 11.579, "b": 11.325, "c": 7.154, "beta": 108.95}, "sites": [["Ag", "4i", 0.1395, 0, 0.5933], ["Hf", "2a", 0, 0, 0], ["I", "4i", 0.2399, 0, 0.2941], ["I", "4i", 0.4124, 0, 0.8162], ["I", "8j", 0.0804, 0.1859, 0.8032]], "relaxed_in": "r²SCAN+rVV10", "starting_structure": "a calculated one from the Alexandria database"}, "ground_state": {"method": "r²SCAN+rVV10", "program": "our DFT code", "energy_above_hull_meV_per_atom": 60, "magnetic_order": "none"}, "notes_on_the_results": {"notes": ["Part of Hf 5d lies far down, among the s bands, which pull its lower mark down to −9.2 eV, and can pull its centre too, which comes out at −3.02 eV, so neither is given as a value.", "The remaining notes are on the crystal's structure and ground state.", "The crystal's relaxation moved far from the starting structure."]}, "run_times": {"this_property": ["Our DFT code, r²SCAN+rVV10 single point with density of states (11 atoms, 4×4×4 k-mesh, 392-point k-mesh for the density of states): 26 s on 16 vCPUs (AMD EPYC)."]}}